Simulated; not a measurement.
{"formula": "GaS", "space_group": "R-3m", "property": "band gap under pressure", "method": {"name": "r²SCAN+rVV10, from cells of slightly less and more volume with the shape and atoms relaxed, at 0 K", "program": "dft", "known_error": "In our tests of r²SCAN on nine mostly stiff crystals without moments, the gap's dE/d ln V was on average 1.0 eV from the measured one and its dE/dP 7 meV per GPa, though a soft crystal's error per GPa can be many times that."}, "notes": ["Its molecules, chains or layers are only weakly bound to one another, so the modulus, and any slope per GPa, is rough.", "The remaining notes are on the crystal's structure and ground state.", "A real form can lie above another if it is made at high pressure or temperature. DFT can also misrank two forms, as r²SCAN puts rutile above anatase, and hcp Co above bcc.", "The gap in r²SCAN+rVV10 is typically 20 to 30% too narrow, by our tests."], "caution": "Some of these results are doubtful; see the notes after them.", "structure": {"cell": {"a": 3.588, "c": 23.256}, "sites": [["Ga", "6c", 0, 0, 0.0523], ["S", "6c", 0, 0, 0.2351]], "relaxed_in": "r²SCAN+rVV10", "starting_structure": "a calculated one from the Materials Project"}, "values": {"gap_slope_with_pressure_meV_per_GPa": -173, "gap_slope_with_log_volume_eV": 5.17, "least_direct_gap_slope_with_log_volume_eV": 0.49, "hydrostatic_bulk_modulus_GPa": 29.8}, "measured": ["Measured on GaS (P63/mmc): bulk modulus 37 GPa."], "ground_state": {"method": "r²SCAN+rVV10", "program": "dft", "energy_above_hull_meV_per_atom": 6, "band_gap_eV": 1.94, "magnetic_order": "none"}, "notes_on_the_results": {"notes": ["With 2% less and more volume (steps of 0.02 in ln V), and the shape and atoms relaxed, the pressure changes by +0.68 and −0.51 GPa, which is a bulk modulus of 29.8 GPa. Each 1% of volume changes a by 0.15% and c by 0.71%.", "The r²SCAN+rVV10 gap changes by −106 meV when squeezed and by +101 meV when stretched, so dE/d ln V is 5.17 eV and dE/dP is −173.4 meV per GPa.", "The least direct gap changes by −11 meV when squeezed and by +9 meV when stretched, so its dE/d ln V is 0.49 eV and its dE/dP is −16.6 meV per GPa.", "A slope of under 1 eV in the volume is within the method's error, so even its sign is unsure.", "The remaining notes are on the crystal's structure and ground state.", "The crystal lies 6 meV per atom above another structure of this formula, a measured one (COD 9008966) in space group P6_3/mmc."]}, "run_times": {"this_property": ["r²SCAN+rVV10 relaxation in a fixed cell, 7 runs (4 atoms, 512 k-points): from 6 s (1 step) to 21 s (3 steps) on 4 vCPUs, summing to 90 s.", "r²SCAN+rVV10 single point with band energies, 3 runs (4 atoms, 100 k-points, bands at 35 k-points): 6 s each on 4 vCPUs (Intel Xeon), summing to 18 s.", "Together these used 7.2 vCPU-minutes."]}}